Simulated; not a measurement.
{"formula": "YCl3", "space_group": "C2/m", "property": "relaxed structure and ground state", "method": {"name": "RPBE", "program": "dft", "in_general": "The crystal is relaxed with density functional theory in a plane-wave PAW code, using RPBE, a GGA functional, with spin. DFT starts from a learned potential's guess (PET-MAD or PET-OMat) where that lies near the starting structure, and from the starting structure too where the guess goes far. A few collinear magnetic orders are tried wherever a moment survives, and the relaxation keeps the starting symmetry unless such an order lowers it. All this is at 0 K, for perfectly ordered crystals, without zero-point energy, spin–orbit coupling, a Hubbard U or long-range dispersion forces."}, "caution": "Some of these results are doubtful; see the notes after them.", "values": {"volume_Å3_per_atom": 39.86, "density_g_per_cm3": 2.03, "formation_energy_eV_per_atom": -2.314, "band_gap_eV": 5.13, "least_direct_gap_eV": 5.17, "magnetic_order": "none"}, "structure": {"cell": {"a": 7.103, "b": 12.296, "c": 7.673, "beta": 107.9}, "sites": [["Y", "4g", 0, 0.1666, 0], ["Cl", "4i", 0.1891, 0, 0.2068], ["Cl", "8j", 0.2421, 0.1894, 0.7938]], "relaxed_in": "RPBE", "starting_structure": "a measured one from the Crystallography Open Database", "before_relaxation": {"space_group": "C2/m", "cell": {"a": 6.92, "b": 11.94, "c": 6.44, "beta": 111}, "sites": [["Y", "4g", 0, 0.166, 0], ["Cl", "4i", 0.211, 0, 0.247], ["Cl", "8j", 0.229, 0.179, 0.76]]}}, "measured": ["Measured at an unlisted temperature: a = 6.920 Å, b = 11.940 Å, c = 6.440 Å and β = 111.00° (Templeton and Carter, Journal of Physical Chemistry 58, 940, 1954; COD 1528118). The relaxed volume is 28.4% larger. In the measured cell, the relaxed fractional coordinates put every atom within 0.25 Å of its measured place."], "notes_on_the_results": {"notes": ["Relaxed YCl₃: space group C2/m, 8 atoms in the primitive cell, 39.86 Å³ per atom, 2.03 g/cm³", "Neighbours: Y has 6 Cl at 2.69 Å [YCl₆ octahedron, angles 80 to 98°]. Cl1 has 2 Y at 2.69 Å (99° apart). Cl2 has 2 Y at 2.69 Å (100° apart).", "The strongest bonds, judged by their lengths, form layers, and the shortest contact between those is Cl–Cl at 4.76 Å.", "Formation energy: −2.314 eV per atom, from hcp Y (space group P6_3/mmc) and Cl₂ molecules.", "Magnetism: no moments survive from a start with parallel spins.", "Band gap (RPBE): 5.13 eV, indirect, from a point near k = (0, 0.56, 0) to the zone-boundary point k = (0, 1, 0). At their nearest, the two edges' k-points lie 0.23 Å⁻¹ apart. The least direct gap is 5.17 eV, at a point near k = (0, 0.84, 0). Here k is in the reciprocal axes of the conventional cell."], "on_the_method": {"caveats": ["Its layers, chains or molecules are all but unbound in this functional, so its volume probably depends on where the relaxation stopped."]}}, "run_times": {"this_calculation": ["RPBE single point (8 atoms, 36 k-points, spin-polarised): 7 s on 4 vCPUs (AMD EPYC).", "RPBE relaxation, 2 runs (8 atoms): 6 s (30 k-points, 2 steps) and 14 s (36 k-points, 10 steps) on 4 vCPUs (AMD EPYC).", "RPBE relaxation (8 atoms, 135 k-points, 2 steps): 5 s on 16 vCPUs (AMD EPYC).", "RPBE single point with band energies, 3 runs (8 atoms, 30 k-points): from 5 s (bands at 17 k-points) to 9 s (bands at 62 k-points) on 4 vCPUs (AMD EPYC), summing to 23 s.", "Together these used 4.7 vCPU-minutes."]}}